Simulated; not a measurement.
{"formula": "Pt3Te4", "space_group": "R-3m", "property": "barrier to an atom's migration", "of": {"atom": "Te", "mechanism": "vacancy", "path": "the easiest"}, "method": {"name": "r²SCAN+rVV10 in a supercell, on paths from nudged elastic bands in the learned potential PET-MAD", "program": "The DFT code, with UPET 0.3.1 and ASE 3.30 for the paths"}, "notes": ["The barrier is the least energy, above the lowest form of one isolated vacancy, at which the hops that were found join into an endless path. The energy to make the vacancy, its binding to other defects, and zero-point motion are left out.", "The supercell has 112 atoms and repeats every 15.1 Å, with the crystal's lattice held. The vacancy is neutral, since the crystal is a metal.", "The potential's own figures and the size corrections come from structures that the learned potential PET-MAD relaxed and DFT didn't. The potential was trained on r²SCAN.", "Each energy has its own size correction, for the strain between the defect and its periodic copies, which the potential finds in a cell of 224 atoms. The nearest copies lie hardly farther off in the larger cell, so it shows only part of the strain.", "An element's sites are numbered in the order in which the structure lists them.", "The search follows a limited number of forms and hops, and can miss a lower path.", "Fixed settings of the search for hops, unless a run says otherwise: BFGS relaxes the defect's forms to 0.015 eV/Å or for 150 steps, whichever comes first. Each hop is first relaxed halfway along, in up to 5 of the roomiest ways past the atoms in between. Only hops that may bear on a barrier, and a few more, get a band, by one of those ways. Another way gets one only if its middle lies below that band's top, so a lower way can be missed. A band starts with 5 to 9 images between its ends, and has springs of 1 eV/Å² and the improved tangent. FIRE moves it to 0.3 eV/Å or for 25 steps, and then, with its top image climbing and looser limits for the others, to 0.04 eV/Å or for 80 steps. A band that passes a resting place is split there. A top image that hasn't settled is then moved on its own, by BFGS. A hop is given up if its ends relax to other places, if over 0.12 eV/Å is left on its top image, or if an atom jumps over 2.2 Å between images. In a larger cell BFGS relaxes each form and saddle to 0.01 eV/Å or for 110 steps, with a saddle kept from moving along its band. Any band still running 120 minutes into the search is stopped, and so is any relaxation at 180 minutes.", "Fixed settings of DFT's correction of a hop: it takes up to 10 quasi-Newton steps, which start from the potential's force constants and move no atom over 0.2 Å. They end once the next is predicted to change the energy by under 0.02 eV, or 0.06 after the last that is allowed, and that change is added. A saddle whose first forces reach 0.15 eV/Å (rms) is also tested by a step off it, if any step is left.", "The values leave out spin–orbit coupling."], "caution": "Some of these results are doubtful; see the notes after them.", "structure": {"cell": {"a": 3.996, "c": 35.965}, "sites": [["Pt", "3a", 0, 0, 0], ["Pt", "6c", 0, 0, 0.1464], ["Te", "6c", 0, 0, 0.2949], ["Te", "6c", 0, 0, 0.4459]], "relaxed_in": "r²SCAN+rVV10", "starting_structure": "a measured one from the Crystallography Open Database"}, "values": {"barrier_eV": 1.63, "path_crosses_the_crystal": "in the ab plane", "hops_calculated_in_DFT": [{"between": "Te1 and Te2", "length_Å": 3.53, "saddle_above_the_lowest_form_eV": 1.63}], "neighbours_of_the_moving_atom": {"at_the_limiting_saddle": "4 Pt at 3.09 to 3.24 Å and 4 Te at 3.32 to 3.39 Å", "nearest_other_atom_there": "Te at 4.10 Å", "nearest_Pt_there_had_they_not_moved": "3.24 to 3.37 Å", "nearest_Pt_when_it_is_on_its_lattice_site": "3 at 2.61 Å"}, "size_correction_in_the_barrier_eV": -0.04, "by_the_learned_potential_alone": {"barrier_eV": 1.9, "energies_along_the_limiting_hop_without_size_correction_eV": [0.0, 0.4, 1.1, 1.61, 1.94, 1.76, 1.49, 1.06, 0.78], "limiting_hop_bows_by_Å": 0.1}}, "ground_state": {"method": "r²SCAN+rVV10", "program": "dft", "energy_above_hull_meV_per_atom": 0, "magnetic_order": "none"}, "notes_on_the_results": {"notes": ["As the potential relaxes it, without DFT, the vacancy is lowest at Te1. It is 0.76 eV higher at Te2.", "On the potential's vacancy and saddle, r²SCAN+rVV10 found forces of 0.08 eV/Å (rms). Relaxing them in r²SCAN+rVV10 moved atoms by up to 0.09 Å. That took 1 step for the vacancy and 1 step for the saddle.", "Of 9 candidate hops, the potential has a finished band for 6. With no correction for the cell's size, it has the limiting hop's top at 1.94 eV. The lowest hops that this calculation left to the potential are one from Te2 to Te2, of 3.89 Å along c, with its top at 1.28 eV; one from Te1 to Te1, of 4.00 Å along a, at 2.21 eV; one from Te2 to Te2, of 4.00 Å along a, at 2.49 eV. Those with no finished band include one from Te2 to Te2, of 5.58 Å, whose roughly relaxed middle lies at 3.55 eV.", "Joining hops into one network in all three directions takes 2.77 eV, by a calculation that rests partly on structures which only the potential relaxed.", "To the potential this lattice is squeezed, with a mean pressure of 2.0 GPa, which can shift its own values.", "In the supercell the potential has 1.94 eV for the saddle that limits its own easiest path, and on the same structures, with no atom moved, a second potential, PET-OMat, has 1.58 eV."]}, "run_times": {"this_property": ["The learned potential PET-MAD, relaxations and nudged elastic bands for a vacancy's hops, then single points of the smaller cell in PET-OMat (111 atoms, at least 6 paths, minima and saddles relaxed again with 223 atoms): 10 min on 16 vCPUs (AMD EPYC).", "The learned potential PET-MAD, finite-difference Hessian to precondition DFT's steps, 2 runs (111 atoms): 1.9 to 2.1 min each on 4 vCPUs.", "r²SCAN+rVV10 single point, 4 runs (111 atoms, 3×3×3 k-mesh): 3.1 to 4.5 min each on 16 vCPUs (AMD EPYC), summing to 15 min.", "Together these used 7.1 vCPU-hours."]}}